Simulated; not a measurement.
{"formula": "Fe5Nb(PO4)6", "space_group": "P1", "property": "relaxed structure and formation energy", "method": {"name": "r²SCAN+U (U = 2.5 eV on Fe)", "program": "dft", "known_error": "On oxides and halides with a U in our tests, it missed measured formation enthalpies by 0.03 eV per atom and volumes by 1% on average. Its competing phases and elements may have used any of our builds. Put on one zero, their energies agreed within 0.13 meV per atom in nine of ten, but about one magnetic run in fifty ended in another state."}, "notes": ["A learned potential took the relaxation's first steps, and DFT finished it. No distortion of lower symmetry was looked for, except any that an order of spins or orbitals brings, so the crystal may be unstable against one.", "The hull is built from a list of measured and predicted phases of these elements, in the same method. Most of those were relaxed by a learned potential and then loosely by DFT, which in a few left the potential's cell as it was.", "The energies of the metals with a U, and of O₂, F₂ and Cl₂, each have a shift that is fitted to measured formation enthalpies.", "A label such as Fe1 counts that element's sites, in the structure's order.", "The formation energy is relative to Fe's fitted energy, bcc Nb, black P (measured enthalpies usually start from red P or else from white P, which lies higher) and O₂'s fitted energy.", "Our list of phases has no other structure of this formula, so none was compared.", "The relaxed crystal is itself among the listed phases, one from the Materials Project.", "In our tests on oxides, the gap in r²SCAN with a U missed measured ones by 0.5 eV on average, and was about as often too wide as too narrow.", "r²SCAN+U can choose the wrong magnetic order, or give one to a crystal that really has none.", "With a U, an order of the d orbitals can distort a crystal far more than it really does."], "caution": "Some of these results are doubtful; see the notes after them.", "structure": {"cell": {"a": 8.463, "b": 8.536, "c": 8.539, "alpha": 60.67, "beta": 60.96, "gamma": 60.94}, "sites": [["Fe", "1a", 0, 0, 0], ["Fe", "1a", 0.1414, 0.1419, 0.1418], ["Fe", "1a", 0.3551, 0.3516, 0.3511], ["Fe", "1a", 0.4979, 0.4959, 0.4967], ["Fe", "1a", 0.6391, 0.6389, 0.6398], ["Nb", "1a", 0.8545, 0.8522, 0.8521], ["P", "1a", 0.0431, 0.4467, 0.7428], ["P", "1a", 0.2519, 0.9527, 0.5348], ["P", "1a", 0.4457, 0.7422, 0.0402], ["P", "1a", 0.5379, 0.249, 0.9537], ["P", "1a", 0.7439, 0.0409, 0.4454], ["P", "1a", 0.9533, 0.5343, 0.2507], ["O", "1a", 0.0561, 0.257, 0.9063], ["O", "1a", 0.0896, 0.9288, 0.7359], ["O", "1a", 0.1114, 0.5039, 0.3084], ["O", "1a", 0.1753, 0.9961, 0.3858], ["O", "1a", 0.2381, 0.4442, 0.5875], ["O", "1a", 0.2531, 0.9036, 0.0558], ["O", "1a", 0.3082, 0.1112, 0.5038], ["O", "1a", 0.3888, 0.1712, 0.9977], ["O", "1a", 0.4081, 0.7573, 0.552], ["O", "1a", 0.4454, 0.5849, 0.2326], ["O", "1a", 0.4911, 0.6783, 0.883], ["O", "1a", 0.5071, 0.3048, 0.1116], ["O", "1a", 0.5511, 0.4072, 0.7597], ["O", "1a", 0.5874, 0.234, 0.4423], ["O", "1a", 0.6104, 0.8151, 0.9859], ["O", "1a", 0.6799, 0.8828, 0.4907], ["O", "1a", 0.7409, 0.0875, 0.9304], ["O", "1a", 0.7567, 0.5489, 0.4069], ["O", "1a", 0.8148, 0.987, 0.6108], ["O", "1a", 0.8861, 0.4923, 0.6759], ["O", "1a", 0.9058, 0.0583, 0.2546], ["O", "1a", 0.9307, 0.7348, 0.0878], ["O", "1a", 0.9882, 0.6116, 0.8134], ["O", "1a", 0.998, 0.3855, 0.1747]], "relaxed_in": "r²SCAN+U (U = 2.5 eV on Fe)", "before_relaxation": {"source": "a calculated one from the Materials Project", "space_group": "R3", "cell": {"a": 8.718, "c": 20.869}, "sites": [["Fe", "3a", 0, 0, 0], ["Fe", "3a", 0, 0, 0.1409], ["Fe", "3a", 0, 0, 0.3524], ["Fe", "3a", 0, 0, 0.4963], ["Fe", "3a", 0, 0, 0.6384], ["Nb", "3a", 0, 0, 0.8534], ["P", "9b", 0.0054, 0.7119, 0.2458], ["P", "9b", 0.0365, 0.369, 0.4098], ["O", "9b", 0.004, 0.8059, 0.307], ["O", "9b", 0.0096, 0.1937, 0.8041], ["O", "9b", 0.0139, 0.8301, 0.9188], ["O", "9b", 0.02, 0.1859, 0.4214], ["O", "9b", 0.1413, 0.4669, 0.351], ["O", "9b", 0.142, 0.6755, 0.8516], ["O", "9b", 0.166, 0.483, 0.7388], ["O", "9b", 0.1672, 0.6843, 0.2381]]}}, "values": {"formation_energy_eV_per_atom": -2.31, "energy_above_hull_meV_per_atom": 26, "band_gap_eV": 1.67, "gap_is_direct": true, "least_direct_gap_eV": 1.67, "density_g_per_cm3": 3.52, "volume_Å3_per_atom": 12.35, "magnetic_order": "ferrimagnetic", "kind_of_order_is_decided_in_this_method": false, "net_moment_μB_per_formula_unit": 5.0, "dimensions_of_bonding": 3, "is_polar": true, "nearest_neighbours_Å": {"P–O": 1.5, "Fe–O": 1.91, "Nb–O": 1.91}, "neighbours": {"Fe1 and Fe4": "6 O at 2.09 to 2.29 Å", "Fe2, Fe3 and Fe5": "6 O at 1.91 to 2.13 Å [FeO₆ octahedron, uneven bonds, angles 77 to 100°]", "Nb": "6 O at 1.91 to 2.05 Å [NbO₆ octahedron, angles 80 to 96°]", "P1, P2, P3, P4, P5 and P6": "4 O at 1.50 to 1.59 Å", "O1, O5, O6, O9, O10, O13, O14, O18 and O21": "1 P at 1.53 to 1.54 Å and 2 Fe at 2.04 to 2.20 Å", "O2, O17 and O22": "1 P at 1.58 to 1.59 Å, 1 Nb at 2.02 to 2.05 Å and 1 Fe at 2.23 to 2.29 Å", "O3, O4, O7, O8, O11, O12, O16, O20 and O24": "1 P at 1.50 to 1.51 Å and 1 Fe at 1.91 to 1.94 Å (P–O–Fe 150 to 155°)", "O15, O19 and O23": "1 P at 1.57 to 1.58 Å and 1 Nb at 1.91 Å (P–O–Nb 158 to 159°)"}, "shortest_distances_of_other_pairs_Å": {"Fe–Fe": 2.94, "Fe–Nb": 3.05}, "lowest_mixture_of_other_formulas": [{"formula": "Fe7(PO4)6", "space_group": "P-1", "share_of_atoms": 0.685, "formation_energy_eV_per_atom": -2.199, "structure_is_from": "the Materials Project"}, {"formula": "FeNb3(PO4)6", "space_group": "R3", "share_of_atoms": 0.315, "formation_energy_eV_per_atom": -2.632, "structure_is_from": "the Materials Project"}], "energy_above_that_mixture_meV_per_atom": 26}, "notes_on_the_results": {"notes": ["The crystal's structure is within 0.1 Å of space group R3.", "The crystal's relaxation began in space group R3 with 36 atoms in the primitive cell, and didn't keep that symmetry.", "Through its 6 O, Fe1 shares faces with 1 Fe and 1 Nb, and corners with 6 P. Through their 6 O, Fe2, Fe3 and Fe5 each share a face with 1 Fe, and corners with 6 P. Through its 6 O, Fe4 shares faces with 2 Fe, and corners with 6 P. Through its 6 O, Nb shares a face with 1 Fe, and corners with 6 P. Through its 4 O, each P shares corners with 5 Fe and 1 Nb.", "The magnetic order is undecided, since the lowest states are too close to rank with confidence.", "The gap depends on the order: in r²SCAN+U and on the same k-points, another state, with opposed spins and no net moment, has a gap that is 0.05 eV wider.", "Occupations of the d shells' natural orbitals, out of 1 for each spin, with U = 2.5 eV on Fe: Fe1, majority 1.00 × 2, 0.99 × 3 and minority 0.97, 0.09, 0.07, 0.02 × 2; Fe2, majority 1.00, 0.99 × 4 and minority 0.21 × 2, 0.11, 0.10, 0.08; Fe3, majority 1.00, 0.99 × 4 and minority 0.21, 0.20, 0.10 × 2, 0.08; Fe4, majority 1.00 × 3, 0.99 × 2 and minority 0.97, 0.09, 0.07, 0.02 × 2. Other sites are left out.", "The electrons with a U may settle in several states, and this is the lowest that a search found in this cell. The orbitals with a U have less symmetry than the starting structure, and the atoms were free to follow.", "The band gap is direct, at Γ. Both edges of the gap belong to the minority spin. The valence bands are as high at the zone-boundary point k = (0, 0, 0.5), to within 0.01 eV. Here k is in the reciprocal axes of the conventional cell."]}, "run_times": {"relaxation_and_ground_state": ["The learned potential PET-OMat, first guess at the structure, which DFT may not use (36 atoms): 16 s on 4 vCPUs (AMD EPYC).", "r²SCAN+U single point (36 atoms, 3×3×3 k-mesh, spin-polarised): 28 s on 16 vCPUs (AMD EPYC).", "r²SCAN+U search for the lowest filling of the orbitals, 3 runs (36 atoms, spin-polarised, light settings): from 7.0 min to 27 min (both of those: 8 k-points) on 4 vCPUs (AMD EPYC), summing to 54 min.", "r²SCAN+U single point, 53 runs: from 24 s (36 atoms, 3×3×3 k-mesh, light settings) to 7.1 min (72 atoms, 72 k-points, spin-polarised) on 16 vCPUs (AMD EPYC), summing to 65 min.", "r²SCAN+U relaxation, 9 runs (spin-polarised): from 3.1 min (36 atoms, 3×3×3 k-mesh, 8 steps) to 11 min (72 atoms, 72 k-points, 4 steps) on 16 vCPUs, summing to 65 min.", "r²SCAN+U single point with band energies, 2 runs (36 atoms, 144 k-points, spin-polarised): 2.4 min (bands at 29 k-points) and 4.2 min (bands at 121 k-points) on 16 vCPUs (AMD EPYC).", "Together these used 40 vCPU-hours."]}}